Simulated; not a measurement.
{"formula": "MgHf4N5", "space_group": "I4/m", "property": "relaxed structure and formation energy", "method": {"name": "r²SCAN", "program": "dft", "known_error": "On compounds other than oxides and halides in our tests, it missed measured formation enthalpies by 0.06 eV per atom and volumes by 1.6% on average. Its competing phases and elements may have used one too. Put on one zero, their energies agreed within 0.13 meV per atom in nine of ten, but about one magnetic run in fifty ended in another state."}, "notes": ["A learned potential took the relaxation's first steps, and DFT finished it. No distortion of lower symmetry was looked for, except any that an order of spins or orbitals brings, so the crystal may be unstable against one.", "The values with spin–orbit coupling rest on a further run, with no atom moved. All the others leave it out.", "The hull is built from a list of measured and predicted phases of these elements, in the same method. Most of those were relaxed by a learned potential and then loosely by DFT, which in a few left the potential's cell as it was.", "In our tests the cohesive energies of 22 transition metals missed by 0.4 eV per atom on average, and a compound carries its elements' errors in proportion.", "The states at the Fermi level are averaged over about 0.1 eV.", "A label such as N1 counts that element's sites, in the structure's order.", "The formation energy is relative to hcp Mg, hcp Hf and N₂ molecules.", "Our list of phases has no other structure of this formula, so none was compared."], "structure": {"cell": {"a": 7.115, "c": 4.48}, "sites": [["Mg", "2a", 0, 0, 0], ["Hf", "8h", 0.2015, 0.3958, 0], ["N", "2b", 0, 0, 0.5], ["N", "8h", 0.0962, 0.7022, 0]], "relaxed_in": "r²SCAN", "before_relaxation": {"source": "a calculated one from the Open Quantum Materials Database", "space_group": "I4/m", "cell": {"a": 7.114, "c": 4.47}, "sites": [["Mg", "2a", 0, 0, 0], ["Hf", "8h", 0.2018, 0.396, 0], ["N", "2b", 0, 0, 0.5], ["N", "8h", 0.0963, 0.7019, 0]]}}, "values": {"formation_energy_eV_per_atom": -1.827, "energy_above_hull_meV_per_atom": 17, "cohesive_energy_eV_per_atom": 6.94, "band_gap_eV": 0.0, "states_at_fermi_level_per_eV_per_atom": 0.19, "unenhanced_sommerfeld_coefficient_mJ_per_K2_per_mol_of_atoms": 0.44, "density_g_per_cm3": 11.84, "volume_Å3_per_atom": 11.34, "magnetic_order": "none", "formation_energy_with_spin_orbit_eV_per_atom": -1.823, "band_gap_with_spin_orbit_eV": 0.0, "states_at_fermi_level_with_spin_orbit_per_eV_per_atom": 0.19, "dimensions_of_bonding": 3, "is_polar": false, "nearest_neighbours_Å": {"Hf–N": 2.23, "Mg–N": 2.23}, "neighbours": {"Mg": "6 N (4 at 2.23 and 2 at 2.24 Å) [MgN₆ octahedron]", "Hf": "6 N at 2.23 to 2.31 Å, 9 Hf at 3.13 to 3.23 Å and 3 Mg (1 at 3.16 and 2 at 3.17 Å) [HfN₆ octahedron]", "N1": "2 Mg at 2.24 Å and 4 Hf at 2.25 Å", "N2": "1 Mg at 2.23 Å and 5 Hf (1 at 2.23, 3 at 2.24 and 1 at 2.31 Å)"}, "lowest_mixture_of_other_formulas": [{"formula": "MgHf3N4", "space_group": "Pm-3m", "share_of_atoms": 0.8, "formation_energy_eV_per_atom": -1.826, "structure_is_from": "Alexandria"}, {"formula": "HfN", "space_group": "P6_3/mmc", "share_of_atoms": 0.2, "formation_energy_eV_per_atom": -1.918, "structure_is_from": "OQMD"}], "energy_above_that_mixture_meV_per_atom": 17}, "notes_on_the_results": {"notes": ["The HfN in the mixture lies 39 meV per atom below a measured form, which is in space group Fm-3m (COD 1539063).", "The relaxed crystal is itself among the listed phases, one from OQMD.", "No lower state came from starting with parallel spins."]}, "run_times": {"relaxation_and_ground_state": ["The learned potential PET-MAD, first guess at the structure, which DFT may not use (10 atoms): 9 s on 4 vCPUs (Intel Xeon).", "r²SCAN single point, 5 runs (10 atoms): from 6 s (320 k-points, light settings) to 31 s (320 k-points, spin-polarised, light settings) on 4 vCPUs, summing to 86 s.", "r²SCAN relaxation (10 atoms, 320 k-points, 5 steps): 5 s on 16 vCPUs (AMD EPYC).", "r²SCAN relaxation (10 atoms, 768 k-points, 4 steps): 26 s on 4 vCPUs (Intel Xeon 6975P-C).", "r²SCAN single point with band energies (10 atoms, 384 k-points, bands at 282 k-points): 24 s on 4 vCPUs (Intel Xeon 6975P-C).", "r²SCAN single point with density of states (10 atoms, 192 k-points, 1,536-point k-mesh for the density of states): 17 s on 4 vCPUs (Intel Xeon 6975P-C).", "r²SCAN+SOC single point with density of states (10 atoms, 192 k-points, 1,536-point k-mesh for the density of states): 15 s on 16 vCPUs (AMD EPYC).", "Together these used 16 vCPU-minutes."]}}